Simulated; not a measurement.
{"formula": "CaZrFe2Si2C", "space_group": "Cm", "property": "plasma frequency and Fermi velocity", "method": {"name": "r²SCAN", "program": "The DFT code and BoltzTraP2 26.3.1", "known_error": "In our tests on 28 metals, its plasma frequencies missed the measured ones by 13% in the median and were mostly too high, most of all in the magnets Fe and FeSn, at 1.7 and 2.6 times the measured."}, "notes": ["BoltzTraP2 interpolated the bands from 1598 irreducible k-points. The sums over the Fermi surface are at 300 K, without spin–orbit coupling, averaged over magnetic domains. The plasma frequency is Drude's, unscreened. All electrons are taken to have one mean free path λ, which isn't calculated. Correlations that make electrons heavier are left out.", "These are the figures of the magnetic order that is given, and can change much with that order.", "The remaining notes are on the crystal's structure and ground state.", "r²SCAN puts the magnetic metals Cr, Fe and Co too low in energy beside many of their compounds, so one that has been made can seem unstable, most of all where that element is among its competing phases.", "r²SCAN can give a metal moments that are too large, or that the real one lacks, and can choose the wrong order."], "caution": "The crystal's structure or ground state is in some doubt; see the notes after the results.", "values": {"plasma_frequency_eV": 1.24, "rms_fermi_velocity_1e5_m_per_s": 1.56, "resistivity_times_mean_free_path_1e-16_ohm_m2": 53.5, "lowest_plasma_frequency_eV": 0.99, "highest_plasma_frequency_eV": 1.37, "resistivity_times_mean_free_path_along_best_axis_1e-16_ohm_m2": 45.5, "resistivity_times_mean_free_path_along_worst_axis_1e-16_ohm_m2": 79.1}, "structure": {"cell": {"a": 10.487, "b": 3.84, "c": 6.652, "beta": 129.39}, "sites": [["Ca", "2a", 0, 0, 0], ["Zr", "2a", 0.1223, 0, 0.5846], ["Fe", "2a", 0.3627, 0, 0.1974], ["Fe", "2a", 0.7698, 0, 0.3972], ["Si", "2a", 0.41, 0, 0.5872], ["Si", "2a", 0.7168, 0, -0.0062], ["C", "2a", 0.5745, 0, 0.3275]], "relaxed_in": "r²SCAN", "starting_structure": "a calculated one from the Open Quantum Materials Database"}, "ground_state": {"method": "r²SCAN", "program": "dft", "energy_above_hull_meV_per_atom": 128, "magnetic_order": "antiferromagnetic"}, "notes_on_the_results": {"notes": ["The plasma frequency is 1.37 eV along b, 1.33 at 16° from the normal to the bc plane and 0.99 at 16° from c, with a root mean square of 1.24. On their own k-mesh, these sums have 0.36 states per eV and atom at the Fermi level.", "The resistivity times λ is 45.5 × 10⁻¹⁶ Ω m² at 16° from the normal to the bc plane, 46.6 along b and 79.1 at 16° from c, with a harmonic mean of 53.5.", "The remaining notes are on the crystal's structure and ground state.", "In its magnetic order, a distortion shifts atoms by up to 0.01 Å, which is averaged out in the structure that is given."]}, "run_times": {"this_property": ["r²SCAN single point with band energies, 7 runs (14 atoms, 576 k-points, spin-polarised): from 2.3 min (bands at 202 k-points) to 3.0 min (bands at 533 k-points) on 16 vCPUs, summing to 19 min.", "BoltzTraP2, band interpolation and Boltzmann transport, 3 runs (14 atoms, 12 bands): from 4 s (202 irreducible k-points) to 12 s (1,598 irreducible k-points) on 4 vCPUs (AMD EPYC), summing to 21 s.", "Together these used 5.1 vCPU-hours."]}}